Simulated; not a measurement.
{"formula": "ZrPd5Al4", "space_group": "P4/mmm", "property": "optical response and colour of a metal", "method": {"name": "r²SCAN", "program": "dft", "known_error": "In our tests on 21 metals, its reflectance near 633 nm missed the measured one by 4 percentage points in the median, but by 19 to 28 in copper, TiN and AuAl₂, and in an earlier test by 38 in VN."}, "notes": ["The spectrum is that of independent particles, without local fields or spin–orbit coupling. The free electrons' damping isn't calculated, but taken as 0.1 eV. The transitions between bands are smeared by 0.1 eV, and their lifetimes, which would smooth peaks and dips, are left out.", "A reflectance is a flat surface's at normal incidence, and the colour is that of its mirror reflection in daylight. They and ε are means over polarisations. The film is free-standing and has that mean ε, and the sunlight is AM1.5G. The sphere is far smaller than the wavelength, and a value for a range is a mean over photon energy. The dip is the lowest clear local minimum from 390 to 750 nm, and its place is only rough.", "These are the figures of the magnetic order that is given, and can change much with that order. The plasma energy and colour can be far off if the moments are false.", "The lowest plasmon is taken as the first energy at which ε₁ rises through zero with an ε₂ under 2, or under 5 if that zero is sharp. The strongest peak of energy loss can lie far higher. Over 8 eV ε₁ often grazes zero, so the plasmon can be many eV wide, and another zero could have counted. Its energy hasn't been tested against measurement."], "caution": "The crystal's structure or ground state is in some doubt; see the notes after the results.", "structure": {"cell": {"a": 3.028, "c": 16.321}, "sites": [["Zr", "1a", 0, 0, 0], ["Pd", "1d", 0.5, 0.5, 0.5], ["Pd", "2h", 0.5, 0.5, 0.1257], ["Pd", "2h", 0.5, 0.5, 0.3107], ["Al", "2g", 0, 0, 0.2151], ["Al", "2g", 0, 0, 0.4055]], "relaxed_in": "r²SCAN", "starting_structure": "a calculated one from the Alexandria database"}, "values": {"unscreened_plasma_energy_of_free_electrons_eV": 6.59, "least_unscreened_plasma_energy_over_polarisations_eV": 4.9, "polarisation_of_plasmon_and_onset": "across c", "lowest_plasmon_eV": 17.36, "interband_onset_eV": null, "reflectance_percent": {"450 nm": 27, "550 nm": 56, "633 nm": 67, "650 nm": 68}, "permittivity_at_633_nm": {"ε1": -8.8, "ε2": 8.7}, "dip_in_reflectance": {"wavelength_nm": 440, "reflectance_percent": 26}, "interband_ε2": {"0.5 eV": 65, "0.75 eV": 34, "1 eV": 19, "1.25 eV": 12, "1.5 eV": 7.9, "2 eV": 7.7, "3 eV": 6.3, "5 eV": 7.4}, "plasmonic_quality_−ε1/ε2_at_633_nm": 1.0, "colour_CIELAB": {"L*": 80, "a*": 1, "b*": 30, "C*": 30}, "sunlight_absorbed_by_an_opaque_piece_percent": 31, "daylight_through_a_10_nm_film_percent": 52, "width_of_hyperbolic_range_eV": 0.0, "absorption_of_a_small_sphere_in_water_um2_per_um3": {"400 to 700 nm": 31, "700 to 1350 nm": 3.8}, "mean_interband_ε2_from_800_to_2500_nm": 23}, "ground_state": {"method": "r²SCAN", "program": "dft", "energy_above_hull_meV_per_atom": 47, "magnetic_order": "ferromagnetic", "kind_of_order_is_decided_in_this_method": false}, "notes_on_the_results": {"notes": ["The free electrons' plasma energy is 6.59 eV (7.3 across c and 4.9 along c). The plasmon is given for light polarised across c, where the crystal conducts best. That polarisation's ε₁ first rises through zero at 2.63 eV, but with an ε₂ of 5.4 that is too damped to count as a plasmon. The lowest zero that is sharp, or has little loss, is the plasmon at 17.36 eV. By axis, the lowest plasmons are: none under 8 eV (a zero at 2.63 eV is too damped) across c and 2.75 eV along c.", "Up to 8 eV, the mean ε₂ of the transitions between bands has a local peak of 10 at 3.7 eV. For light polarised across c, the ε₂ of the transitions between bands is already over 1 at 0.3 eV, the lowest energy that is looked at, so no onset is given. A clear window, in which it stays under 1 just above the plasmon, is looked for only where the plasmon lies under 5 eV.", "At 633 nm, depending on the polarisation, it reflects 66% across c and 69% along c, a contrast of 3 points.", "Between 0.5 and 5 eV, a small sphere of it in water absorbs with its most prominent peak at 2.58 eV, where its cross-section for each volume is 48 μm² per μm³ and ε is −2.7 + 4.1i for the polarisation that absorbs most. By 5 eV that cross-section has risen further, to 62. The sphere's plasmon needs ε₁ near −3.5 and a small ε₂.", "From 5.58 eV to 6.62 eV, ε₁ is negative for one polarisation and positive for another, and that is the widest of several such stretches. But to count as hyperbolic it has to be larger in size than ε₂ in both, and no such range is 0.05 eV wide. Within that stretch it comes nearest at 6.04 eV, where ε is −1.1 + 6.0i across c and 1.4 + 6.0i along c.", "The remaining notes are on the crystal's structure and ground state.", "DFT often gives a metal weak moments that the real one lacks, so this one's may not be real."]}, "run_times": {"this_property": ["r²SCAN single point with independent-particle optics (10 atoms, 576 k-points, 288-point k-mesh for the optics, 136 bands, k·p interpolation between the k-points, spin-polarised): 4.5 min on 4 vCPUs (AMD EPYC)."]}}